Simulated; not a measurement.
{"formula": "Ag2GaBO4", "space_group": "I-4", "property": "Seebeck coefficient against doping and temperature", "of": {"carriers": "electrons"}, "method": {"name": "Boltzmann equation at a constant relaxation time, on HSE06's bands with spin–orbit coupling, as our own script fitted them to its levels and r²SCAN's", "program": "The DFT code and BoltzTraP2 26.3.1", "known_error": "In our tests on 16 doped crystals with gaps under 1 eV in r²SCAN, it missed 66 measured coefficients by 20 μV/K in the median, and nine in ten by under 70."}, "notes": ["BoltzTraP2 interpolated the bands from 301 k-points that symmetry leaves distinct, and misses further points near the edges by about 1 meV.", "Each mass is that of one parabolic band with as many electrons and the same conductivity or Seebeck coefficient.", "The values without an axis are for grains of all orientations side by side.", "While one sign of carrier conducts, the coefficient depends on how the relaxation time changes with energy, and not on its length. The second set of values has scattering in proportion to the density of states, which in doped crystals missed measurements by more, nearly always falling short, and sometimes had the wrong sign.", "The highest power factor is sought among the dopings of 10¹⁷ to 10²¹ per cm³ that give the coefficient the carriers' own sign, and leave the Fermi level within 0.5 eV of the gap.", "Doping only moves the Fermi level in the static crystal's bands, which is crude at 10²¹ per cm³. Phonon drag and polarons are left out, and whether the crystal can be so doped or so heated isn't calculated.", "The remaining notes are on the crystal's structure and ground state.", "r²SCAN puts Cu's and Ag's filled d levels too high, so such a compound's gap is typically 0.8 to 1.5 eV too narrow, and can close."], "caution": "Some of these results are doubtful; see the notes after them.", "structure": {"cell": {"a": 4.894, "c": 7.507}, "sites": [["Ag", "2a", 0, 0, 0], ["Ag", "2c", 0, 0.5, 0.25], ["Ga", "2b", 0, 0, 0.5], ["B", "2d", 0, 0.5, 0.75], ["O", "8g", 0.1277, 0.2842, 0.6385]], "relaxed_in": "r²SCAN", "starting_structure": "a calculated one from the Alexandria database"}, "values": {"net_doping_per_cm3": [1e+18, 1e+19, 1e+20, 1e+21], "seebeck_coefficient_microvolt_per_K": {"300 K": [-356, -171, -49, null], "600 K": [-447, -253, -94, null], "900 K": [-501, -305, -131, null]}, "seebeck_coefficient_with_scattering_by_density_of_states_microvolt_per_K": {"300 K": [-307, -130, -29, null], "600 K": [-397, -206, -60, null], "900 K": [-449, -255, -89, null]}, "seebeck_coefficient_by_axis_microvolt_per_K": {"a": {"300 K": [-356, -171, -49, null], "600 K": [-447, -253, -94, null], "900 K": [-501, -305, -131, null]}, "c": {"300 K": [-356, -171, -49, null], "600 K": [-446, -253, -93, null], "900 K": [-500, -305, -130, null]}}, "conductivity_over_relaxation_time_1e18_per_ohm_m_s": {"300 K": [0.08, 0.8, 7.4, null], "600 K": [0.078, 0.77, 7.3, null], "900 K": [0.075, 0.75, 7.1, null]}, "conductivity_over_relaxation_time_by_axis_1e18_per_ohm_m_s": {"a": {"300 K": [0.083, 0.82, 7.6, null], "600 K": [0.08, 0.8, 7.5, null], "900 K": [0.078, 0.77, 7.4, null]}, "c": {"300 K": [0.075, 0.75, 6.9, null], "600 K": [0.073, 0.72, 6.8, null], "900 K": [0.07, 0.7, 6.6, null]}}, "fermi_level_above_the_conduction_band_bottom_eV": {"300 K": [-0.04, 0.04, 0.22, null], "600 K": [-0.14, -0.01, 0.21, null], "900 K": [-0.26, -0.07, 0.19, null]}, "conductivity_mass_in_electron_masses": {"300 K": [0.35, 0.35, 0.38, null], "600 K": [0.36, 0.37, 0.39, null], "900 K": [0.38, 0.38, 0.4, null]}, "seebeck_mass_in_electron_masses": {"300 K": [0.34, 0.34, 0.36, null], "600 K": [0.35, 0.35, 0.36, null], "900 K": [0.35, 0.35, 0.36, null]}, "highest_power_factor_over_relaxation_time_1e10_W_per_m_K2_s": {"300 K": 2.4, "600 K": 6.7, "900 K": 12}, "doping_at_that_power_factor_per_cm3": {"300 K": 2e+19, "600 K": 5e+19, "900 K": 1e+20}, "seebeck_coefficient_at_that_power_factor_microvolt_per_K": {"300 K": -134, "600 K": -134, "900 K": -133}, "gap_of_these_bands_eV": 2.03}, "ground_state": {"method": "r²SCAN", "program": "dft", "energy_above_hull_meV_per_atom": 77, "magnetic_order": "none"}, "notes_on_the_results": {"notes": ["The bands are r²SCAN's, corrected by a fit to HSE06's own levels at 50 k-points. Near the edges the fit misses a point that is left out of it by about 2 meV, on average.", "The bands have a gap of 2.03 eV, against a gap of 0.86 eV in r²SCAN with spin–orbit coupling.", "Within 0.3 eV of their bottom, the conduction bands have minima at Γ (one valley).", "A null Seebeck coefficient at one doping is where the Fermi level would lie over 0.5 eV beyond the gap, which wasn't calculated."]}, "run_times": {"this_property": ["r²SCAN+SOC single point with band energies, 6 runs (8 atoms, 6×6×6 k-mesh): from 8 s (bands at 95 k-points) to 20 s (bands at 67 k-points) on 16 vCPUs, summing to 76 s.", "Gaussian-process model of a hybrid's correction to the bands, 3 runs: 2 to 4 s each on 4 vCPUs, summing to 9 s.", "HSE06+SOC single point with band energies, 2 runs (8 atoms, 4×4×4 k-mesh, light settings): 35 s (bands at 20 k-points) and 68 s (bands at 16 k-points) on 16 vCPUs.", "BoltzTraP2, band interpolation and Boltzmann transport (8 atoms, 10 bands, 301 irreducible k-points): 13 s on 4 vCPUs (AMD EPYC).", "BoltzTraP2, band interpolation and search for valleys (8 atoms, 10 bands, 301 irreducible k-points): 5 s on 4 vCPUs (AMD EPYC).", "Together these used 50 vCPU-minutes."]}}